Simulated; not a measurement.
{"formula": "Y2RuIrGe2", "space_group": "Pmc2_1", "property": "Mössbauer parameters", "of": {"nucleus": "193Ir"}, "method": {"name": "r²SCAN", "program": "dft", "known_error": "These runs use's own PAW data, which differ from the ground state's."}, "notes": ["Spin–orbit coupling is left out, which can move the gradients at and beside Ir. In our tests it moved some heavy elements' by next to nothing, and Bi's in Bi₂Se₃ by over half."], "structure": {"cell": {"a": 4.352, "b": 7.381, "c": 6.97}, "sites": [["Y", "2a", 0, 0.059, 0], ["Y", "2b", 0.5, 0.4415, 0.0129], ["Ru", "2a", 0, 0.312, 0.66], ["Ir", "2b", 0.5, 0.186, 0.3481], ["Ge", "2a", 0, 0.3622, 0.3035], ["Ge", "2b", 0.5, 0.1452, 0.7105]], "relaxed_in": "r²SCAN", "starting_structure": "a guess, made by putting other elements into another crystal's structure, and relaxing or resizing it with learned potentials"}, "values": {"sites": {"Ir": {"isomer_shift_mm_per_s": 0.01, "quadrupole_splitting_mm_per_s": 1.31, "Vzz_1e21_V_per_m2": 8.34, "asymmetry": 0.33, "Vzz_axis": "along c (towards a neighbouring Ge)"}}}, "ground_state": {"method": "r²SCAN", "program": "dft", "energy_above_hull_meV_per_atom": 15, "magnetic_order": "none"}, "notes_on_the_results": {"notes": ["The parameters are for atoms at rest. Velocities are for the γ ray of 73 keV. The splitting has the sign of eQVzz, for the ground level's tabulated quadrupole moment Q of +751 mb (Stone, IAEA, INDC(NDS)-0833, 2021).", "By Löwdin's projections in the DFT code, Ir's d orbitals hold 8.08 electrons, and dxy + dx²−y² − (dxz + dyz)/2 − dz² is +0.10, with z along the axis of Vzz. These counts move charge from anions to cations, so they compare only between sites with like neighbours, and to about 0.03 electron. A positive imbalance makes Vzz more positive, but uneven p orbitals, which aren't counted, often outweigh it.", "The isomer shift is against Ir metal, from the density at the nucleus by a straight line that is fitted to the measured shifts of 7 sites. So few sites make the known error itself unsure, and five of them are complex ions, which we calculated in salts of our own choice."]}, "run_times": {"this_property": ["r²SCAN single point with electric field gradients (12 atoms, 840 k-points): 93 s on 4 vCPUs (Intel Xeon).", "r²SCAN single point with electric field gradients on a coarser k-mesh as a check (12 atoms, 400 k-points): 40 s on 4 vCPUs (Intel Xeon).", "r²SCAN single point (12 atoms, 400 k-points): 25 s on 16 vCPUs (AMD EPYC).", "Together these used 16 vCPU-minutes."]}}